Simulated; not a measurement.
{"formula": "LiCr2(PO4)3", "space_group": "Cc", "property": "magnetic ground state among collinear orders", "method": {"name": "r²SCAN+U (U = 1 eV on Cr)", "program": "dft", "known_error": "On oxides and halides with a U in our tests, it told rightly whether a magnet has a net moment or is an antiferromagnet in 158 of 184, missed measured ordered moments by 0.3 μB on average, and gave an order to 10 of 11 that really have none. Its competing phases and elements may have used any of our builds. Put on one zero, their energies agreed within 0.13 meV per atom in nine of ten, but about one magnetic run in fifty ended in another state."}, "notes": ["The moments are spins alone, and a site's is that within a sphere whose radius is about 0.4 of its atom's shortest bond.", "A label such as Cr1 counts that element's sites, in the structure's order."], "caution": "Some of these results are doubtful; see the notes after them.", "values": {"magnetic_order": "ferromagnetic", "kind_of_order_is_decided_in_this_method": true, "net_moment_μB_per_formula_unit": 4.0, "magnetisation_T": 0.22, "site_moments_μB": {"Cr1": 1.79, "Cr2": 1.8, "O1": -0.03, "O2": -0.04, "O5": -0.04, "O9": -0.06, "O10": -0.04, "O12": -0.04}, "list_of_orders": [{"order": "parallel spins", "energy_meV_per_magnetic_atom": 0}, {"order": "spins opposed in half of the Cr1–Cr2 pairs at 4.52 Å and 1/3 at 4.98 Å", "energy_meV_per_magnetic_atom": 15.8}, {"order": "spins opposed in none of the Cr1–Cr2 pairs at 4.52 Å and 1/3 at 4.98 Å", "energy_meV_per_magnetic_atom": 15.9}, {"order": "spins opposed in all of the Cr1–Cr2 pairs at 4.52 Å and 2/3 at 4.98 Å", "energy_meV_per_magnetic_atom": 17.3}]}, "structure": {"cell": {"a": 14.564, "b": 8.421, "c": 8.364, "beta": 125.46}, "sites": [["Li", "4a", -0.0057, 0.2392, 0.0026], ["Cr", "4a", 0.1277, 0.2502, 0.4211], ["Cr", "4a", 0.3492, 0.2503, 0.0846], ["P", "4a", 0.0947, 0.3949, 0.7543], ["P", "4a", 0.2377, 0.0385, 0.2487], ["P", "4a", 0.3841, 0.3942, 0.7555], ["O", "4a", 0.0036, 0.3205, 0.7686], ["O", "4a", 0.0816, 0.4231, 0.2447], ["O", "4a", 0.0833, 0.3473, 0.5688], ["O", "4a", 0.1483, 0.1452, 0.2346], ["O", "4a", 0.1739, 0.0609, 0.56], ["O", "4a", 0.2075, 0.3441, 0.9398], ["O", "4a", 0.2733, 0.3383, 0.5714], ["O", "4a", 0.3039, 0.0614, 0.9327], ["O", "4a", 0.3256, 0.1479, 0.2566], ["O", "4a", 0.3965, 0.3476, 0.9445], ["O", "4a", 0.3996, 0.4254, 0.2696], ["O", "4a", 0.4763, 0.3196, 0.7431]], "relaxed_in": "r²SCAN+U (U = 1 eV on Cr)", "starting_structure": "a calculated one from the Materials Project"}, "ground_state": {"method": "r²SCAN+U", "program": "dft", "energy_above_hull_meV_per_atom": 41}, "notes_on_the_results": {"notes": ["By their coarse meshes of k-points, the list's energies can be several meV off.", "This is the lowest state found from 17 collinear starts. The list's distances and energies, per Cr, are from rougher runs with fewer k-points, on the structure relaxed from parallel spins. With the two compared states relaxed and with the full k-points, the best other state (spins opposed in none of the pairs at 4.52 Å and 1/3 at 4.98 Å) lies 12.9 meV per Cr higher. The list leaves out further states, from +17.4 up.", "The electrons with a U may settle in several states, and this is the lowest that a search found in this cell.", "In our tests on oxides of tetravalent or pentavalent Cr, so narrow a gap in r²SCAN with a U was typically a quarter of HSE06's. So it may be several times too narrow, though the only one that we could set against measurement was too wide."]}}